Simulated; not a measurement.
{"formula": "MgRu2Al3", "space_group": "P4/mmm", "property": "Bader charges", "method": {"name": "r²SCAN, with Bader's analysis of the density", "program": "our DFT code", "known_error": "In our tests on over 100 crystals, our DFT code's and VASP's mean charges of an element differed by 0.01 e in the median, and by about 0.3 e at most, in perchlorates, where our DFT code's match a calculation with all the electrons."}, "notes": ["Sites are numbered by element in the order of the structure's list, and are given only where an element's atoms differ by 0.05 e or more.", "A Bader charge is not an oxidation state: in a salt it's usually smaller, and in an alloy it also counts how the atoms share the space.", "Our own script averages the atoms' charges, and gives any maximum of the density on a bond between two like atoms of a non-metal or metalloid to those atoms.", "Electrons between the atoms, as in an electride, count as an atom's unless the density has a maximum there."], "values": {"mean_charges_e": {"Mg": 1.52, "Ru": -2.72, "Al": 1.3}, "charges_of_unlike_sites_e": {"Al1": 1.97, "Al2": 0.97}, "mean_basin_volumes_Å3": {"Mg": 6.2, "Ru": 25.5, "Al": 10.4}}, "structure": {"cell": {"a": 3.077, "c": 9.318}, "sites": [["Mg", "1a", 0, 0, 0], ["Ru", "2g", 0, 0, 0.3377], ["Al", "1d", 0.5, 0.5, 0.5], ["Al", "2h", 0.5, 0.5, 0.2048]], "relaxed_in": "r²SCAN", "starting_structure": "a calculated one from the Alexandria database"}, "ground_state": {"method": "r²SCAN", "program": "our DFT code", "energy_above_hull_meV_per_atom": 70, "magnetic_order": "none"}, "run_times": {"this_property": ["Our DFT code, r²SCAN single point with Bader charges (6 atoms, 972 k-points): 20 s on 4 vCPUs (AMD EPYC)."]}}